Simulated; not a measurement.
{"formula": "SnGeTe2", "space_group": "R3m", "property": "effective masses", "method": {"name": "r²SCAN+rVV10 without spin–orbit coupling or phonons, as the bare bands' conductivity masses, averaged over each edge's carriers at 300 K", "program": "The DFT code and BoltzTraP2 26.3.1", "known_error": "In our tests on two lead chalcogenides, of whose gaps spin–orbit coupling takes much, masses without it were about four times the measured ones or more."}, "notes": ["A carrier's mass is the harmonic mean over directions.", "The distance to the next band is the least at one k-point, among the states within 0.1 eV of the edge.", "Coordinates of k are in the reciprocal axes of the conventional cell.", "The remaining notes are on the crystal's structure and ground state.", "With spin–orbit coupling a gap in r²SCAN+rVV10 is usually too narrow, so it needn't be nearer the real one than the gap without."], "caution": "Some of these results are doubtful; see the notes after them.", "values": {"electron_mass_mₑ": 0.21, "electron_masses_by_direction_mₑ": {"in the ab plane": 0.24, "along c": 0.18}, "electron_density_of_states_mass_mₑ": 0.92, "effective_density_of_conduction_states_at_300_K_per_cm3": 2.2e+19, "conduction_bottom_at": "near k = (0.41, 0, 0.89)", "distance_to_the_next_conduction_band_eV": 1.3, "hole_mass_mₑ": 0.38, "hole_masses_by_direction_mₑ": {"in the ab plane": 0.3, "along c": 0.75}, "hole_density_of_states_mass_mₑ": 1.2, "effective_density_of_valence_states_at_300_K_per_cm3": 3.5e+19, "valence_top_at": "near k = (0.03, 0.03, 0)", "distance_to_the_next_valence_band_eV": 1.25}, "structure": {"cell": {"a": 4.184, "c": 24.708}, "sites": [["Sn", "3a", 0, 0, 0], ["Ge", "3a", 0, 0, 0.1752], ["Te", "3a", 0, 0, 0.5974], ["Te", "3a", 0, 0, 0.7841]], "relaxed_in": "r²SCAN+rVV10", "starting_structure": "a calculated one from the Alexandria database"}, "ground_state": {"method": "r²SCAN+rVV10", "program": "dft", "energy_above_hull_meV_per_atom": 63, "magnetic_order": "none"}, "notes_on_the_results": {"notes": ["Spin–orbit coupling, which is left out, takes much of HSE06's gap, so the real masses may be far from these, and even several times lighter.", "With spin–orbit coupling HSE06 leaves little or no gap, so the real crystal may be a semimetal without these band edges.", "The remaining notes are on the crystal's structure and ground state.", "Another structure of this formula, one from Alexandria in space group R-3m, lies 27 meV per atom below the crystal.", "In r²SCAN+rVV10, a gap as narrow as this crystal's is often half the real one, or less."]}, "run_times": {"this_property": ["r²SCAN+rVV10 single point with band energies, 5 runs (4 atoms, 242 k-points): from 6 s (bands at 50 k-points) to 12 s (bands at 248 k-points) on 4 vCPUs (AMD EPYC), summing to 46 s.", "r²SCAN+rVV10 single point with band energies, 2 runs (4 atoms, 242 k-points, bands at 320 k-points): 10 s each on 16 vCPUs (AMD EPYC).", "BoltzTraP2, band interpolation and Boltzmann transport (4 atoms, 2 bands, 757 irreducible k-points): 24 s on 4 vCPUs (Intel Xeon).", "Together these used 10 vCPU-minutes."]}}